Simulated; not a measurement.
{"formula": "V2NiPd9", "space_group": "P4/mmm", "property": "plasma frequency and Fermi velocity", "method": {"name": "r²SCAN", "program": "The DFT code and BoltzTraP2 26.3.1", "known_error": "In our tests on 28 metals, its plasma frequencies missed the measured ones by 13% in the median and were mostly too high, most of all in the magnets Fe and FeSn, at 1.7 and 2.6 times the measured."}, "notes": ["BoltzTraP2 interpolated the bands from 2669 irreducible k-points. The sums over the Fermi surface are at 300 K, without spin–orbit coupling. The plasma frequency is Drude's, unscreened. All electrons are taken to have one mean free path λ, which isn't calculated. Correlations that make electrons heavier are left out.", "These are the figures of the magnetic order that is given, and can change much with that order.", "The remaining notes are on the crystal's structure and ground state.", "r²SCAN can give a metal moments that are too large, or that the real one lacks, and can choose the wrong order."], "values": {"plasma_frequency_eV": 3.07, "rms_fermi_velocity_1e5_m_per_s": 2.11, "resistivity_times_mean_free_path_1e-16_ohm_m2": 12.5, "lowest_plasma_frequency_eV": 2.21, "highest_plasma_frequency_eV": 3.41, "resistivity_times_mean_free_path_along_best_axis_1e-16_ohm_m2": 10.4, "resistivity_times_mean_free_path_along_worst_axis_1e-16_ohm_m2": 21.4}, "structure": {"cell": {"a": 3.854, "c": 11.639}, "sites": [["V", "2g", 0, 0, 0.3266], ["Ni", "1a", 0, 0, 0], ["Pd", "1c", 0.5, 0.5, 0], ["Pd", "2e", 0, 0.5, 0.5], ["Pd", "2h", 0.5, 0.5, 0.3344], ["Pd", "4i", 0, 0.5, 0.168]], "relaxed_in": "r²SCAN", "starting_structure": "a calculated one from the Alexandria database"}, "ground_state": {"method": "r²SCAN", "program": "dft", "energy_above_hull_meV_per_atom": 31, "magnetic_order": "antiferromagnetic"}, "notes_on_the_results": {"notes": ["The plasma frequency is 3.41 eV in the ab plane and 2.21 along c, with a root mean square of 3.07. On their own k-mesh, these sums have 1.16 states per eV and atom at the Fermi level.", "The resistivity times λ is 10.4 × 10⁻¹⁶ Ω m² in the ab plane and 21.4 along c, with a harmonic mean of 12.5."]}, "run_times": {"this_property": ["r²SCAN single point with band energies, 35 runs (24 atoms, 243 k-points, spin-polarised): from 64 s (bands at 191 k-points) to 4.8 min (bands at 160 k-points) on 16 vCPUs, summing to 96 min.", "BoltzTraP2, band interpolation and Boltzmann transport, 6 runs (24 atoms, 40 bands): from 7 s (30 irreducible k-points) to 79 s (2,669 irreducible k-points) on 4 vCPUs (AMD EPYC), summing to 2.4 min.", "Together these used 26 vCPU-hours."]}}